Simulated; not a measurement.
{"series": "A free film of tetragonal (P4₂/nmc) Hf0.5Zr0.5O2 with (101) faces, 5 layers of cations thick, at its crystal's own lattice, with n × (O replaced by 2 F) on each face of the cell", "what_changes": "the number n", "about": "These values are gathered from the members' own records, and the series may have further members that aren't given here. A pair of members is compared in the methods that have both. The methods disagree on it if two put it in opposite orders, each by more than any stated margin, and it's otherwise too close to tell if one is within that margin. Signs are counted likewise. A percentage is null where the mean size is within the margin. Agreement between methods doesn't show that they're right.", "quantities": [{"quantity": "the mean surface energy of its two faces, against free HF and H2O at 0 K, in J/m²", "methods_and_checks": ["Single points, in VASP unless another code is named, on r²SCAN+rVV10 structures that the learned potential PET-MAD searched, at 0 K with static nuclei. One-shot HSE06 is HSE06's energy and levels on r²SCAN+rVV10's orbitals, without self-consistency. It hasn't been checked against measurements. A search with twice the effort, from another seed, found a lower form, by over 0.02 J/m², in 3 of 34 films with an ending or moved ions that keep their phase. The largest gain was 0.09 J/m², or 8% of their mean surface energy. The records give the forms so found, but a film with no such start may have missed as much."], "members": [{"member": "n = 1", "note": "The bare film that its change counts from is only metastable, 0.03 J/m² over one that has left the phase, in r²SCAN+rVV10.", "r²SCAN+rVV10": 0.574, "r²SCAN": 0.351, "PBEsol": 0.372, "LDA": 0.526, "one-shot HSE06": 0.302}, {"member": "n = 2", "note": "The bare film that its change counts from is only metastable, 0.03 J/m² over one that has left the phase, in r²SCAN+rVV10.", "r²SCAN+rVV10": -0.114, "r²SCAN": -0.33, "PBEsol": -0.218, "LDA": -0.123, "one-shot HSE06": -0.308}, {"member": "n = 4", "note": "A film that we count as having left this phase is 0.09 J/m² lower in r²SCAN+rVV10. The lowest form with which it passes our marks differs from those of the like films of HfO2 and ZrO2. The bare film that its change counts from is only metastable, 0.03 J/m² over one that has left the phase, in r²SCAN+rVV10.", "r²SCAN+rVV10": -1.093, "r²SCAN": -1.244, "PBEsol": -0.963, "LDA": -1.136, "one-shot HSE06": -1.021}], "agreement": {"margin": 0.02, "all methods": {"on_each_member's_sign": {"agree": 3, "disagree": 0}, "on_each_pair's_order": {"agree": 3, "disagree": 0}}, "r²SCAN against r²SCAN+rVV10": {"on_each_member's_sign": {"agree": 3, "disagree": 0}, "on_each_pair's_order": {"agree": 3, "disagree": 0}, "mean_difference": -0.197, "mean_absolute_difference_as_percent_of_the_mean_size": 33.1, "mean_absolute_difference_in_changes_between_members_as_percent_of_their_mean_size": 4.3}, "PBEsol against r²SCAN+rVV10": {"on_each_member's_sign": {"agree": 3, "disagree": 0}, "on_each_pair's_order": {"agree": 3, "disagree": 0}, "mean_difference": -0.0587, "mean_absolute_difference_as_percent_of_the_mean_size": 24.5, "mean_absolute_difference_in_changes_between_members_as_percent_of_their_mean_size": 19.9}, "LDA against r²SCAN+rVV10": {"on_each_member's_sign": {"agree": 3, "disagree": 0}, "on_each_pair's_order": {"agree": 3, "disagree": 0}, "mean_difference": -0.0333, "mean_absolute_difference_as_percent_of_the_mean_size": 5.6, "mean_absolute_difference_in_changes_between_members_as_percent_of_their_mean_size": 2.3}, "one-shot HSE06 against r²SCAN+rVV10": {"on_each_member's_sign": {"agree": 3, "disagree": 0}, "on_each_pair's_order": {"agree": 3, "disagree": 0}, "mean_difference": -0.131, "mean_absolute_difference_as_percent_of_the_mean_size": 30.2, "mean_absolute_difference_in_changes_between_members_as_percent_of_their_mean_size": 20.6}}}, {"quantity": "the film's energy over the compound's usual crystal, against free HF and H2O at 0 K, in meV per cation", "methods_and_checks": ["Single points, in VASP unless another code is named, on r²SCAN+rVV10 structures that the learned potential PET-MAD searched, at 0 K with static nuclei. One-shot HSE06 is HSE06's energy and levels on r²SCAN+rVV10's orbitals, without self-consistency. It hasn't been checked against measurements. A search with twice the effort, from another seed, found a lower form, by over 0.02 J/m², in 3 of 34 films with an ending or moved ions that keep their phase. The largest gain was 0.09 J/m², or 8% of their mean surface energy. The records give the forms so found, but a film with no such start may have missed as much."], "members": [{"member": "n = 1", "note": "The bare film that its change counts from is only metastable, 0.03 J/m² over one that has left the phase, in r²SCAN+rVV10.", "r²SCAN+rVV10": 256.3, "r²SCAN": 212.8, "PBEsol": 211.4, "LDA": 232.6, "one-shot HSE06": 210.8}, {"member": "n = 2", "note": "The bare film that its change counts from is only metastable, 0.03 J/m² over one that has left the phase, in r²SCAN+rVV10.", "r²SCAN+rVV10": 62.9, "r²SCAN": 21.3, "PBEsol": 45.2, "LDA": 50.2, "one-shot HSE06": 39.2}, {"member": "n = 4", "note": "A film that we count as having left this phase is 0.09 J/m² lower in r²SCAN+rVV10. The lowest form with which it passes our marks differs from those of the like films of HfO2 and ZrO2. The bare film that its change counts from is only metastable, 0.03 J/m² over one that has left the phase, in r²SCAN+rVV10.", "r²SCAN+rVV10": -212.7, "r²SCAN": -235.9, "PBEsol": -164.4, "LDA": -234.9, "one-shot HSE06": -161.5}], "agreement": {"margin": 3.0, "all methods": {"on_each_member's_sign": {"agree": 3, "disagree": 0}, "on_each_pair's_order": {"agree": 3, "disagree": 0}}, "r²SCAN against r²SCAN+rVV10": {"on_each_member's_sign": {"agree": 3, "disagree": 0}, "on_each_pair's_order": {"agree": 3, "disagree": 0}, "mean_difference": -36.1, "mean_absolute_difference_as_percent_of_the_mean_size": 20.4, "mean_absolute_difference_in_changes_between_members_as_percent_of_their_mean_size": 4.3}, "PBEsol against r²SCAN+rVV10": {"on_each_member's_sign": {"agree": 3, "disagree": 0}, "on_each_pair's_order": {"agree": 3, "disagree": 0}, "mean_difference": -4.77, "mean_absolute_difference_as_percent_of_the_mean_size": 20.8, "mean_absolute_difference_in_changes_between_members_as_percent_of_their_mean_size": 19.9}, "LDA against r²SCAN+rVV10": {"on_each_member's_sign": {"agree": 3, "disagree": 0}, "on_each_pair's_order": {"agree": 3, "disagree": 0}, "mean_difference": -19.5, "mean_absolute_difference_as_percent_of_the_mean_size": 11.0, "mean_absolute_difference_in_changes_between_members_as_percent_of_their_mean_size": 2.3}, "one-shot HSE06 against r²SCAN+rVV10": {"on_each_member's_sign": {"agree": 3, "disagree": 0}, "on_each_pair's_order": {"agree": 3, "disagree": 0}, "mean_difference": -6.0, "mean_absolute_difference_as_percent_of_the_mean_size": 22.6, "mean_absolute_difference_in_changes_between_members_as_percent_of_their_mean_size": 20.6}}}, {"quantity": "the film's gap, in eV", "methods_and_checks": ["Single points, in VASP unless another code is named, on r²SCAN+rVV10 structures that the learned potential PET-MAD searched, at 0 K with static nuclei. One-shot HSE06 is HSE06's energy and levels on r²SCAN+rVV10's orbitals, without self-consistency. The crystals' ionisation energies in HSE06, one-shot or self-consistent, against 9 from photoemission on oxides and GaN: 7% off on average (our mark is 10%), and 3 are too large in size; the changes between them are 71% off (mark 50%), and 24 of 27 go the right way. This missed our marks. A search with twice the effort, from another seed, found a lower form, by over 0.02 J/m², in 3 of 34 films with an ending or moved ions that keep their phase. The largest gain was 0.09 J/m², or 8% of their mean surface energy. The records give the forms so found, but a film with no such start may have missed as much. One-shot gaps are wider than self-consistent ones by 10% in TiO2, 32% in CeO2, and within 5% of them in our other compounds that had both."], "members": [{"member": "n = 1", "note": "The bare film that its change counts from is only metastable, 0.03 J/m² over one that has left the phase, in r²SCAN+rVV10.", "r²SCAN+rVV10": 4.72, "one-shot HSE06": 5.97}, {"member": "n = 2", "note": "The bare film that its change counts from is only metastable, 0.03 J/m² over one that has left the phase, in r²SCAN+rVV10.", "r²SCAN+rVV10": 5.01, "one-shot HSE06": 6.26}, {"member": "n = 4", "note": "A film that we count as having left this phase is 0.09 J/m² lower in r²SCAN+rVV10. The lowest form with which it passes our marks differs from those of the like films of HfO2 and ZrO2. The bare film that its change counts from is only metastable, 0.03 J/m² over one that has left the phase, in r²SCAN+rVV10.", "r²SCAN+rVV10": 4.56, "one-shot HSE06": 5.8}], "agreement": {"margin": 0.05, "one-shot HSE06 against r²SCAN+rVV10": {"on_each_member's_sign": {"agree": 3, "disagree": 0}, "on_each_pair's_order": {"agree": 3, "disagree": 0}, "mean_difference": 1.25, "mean_absolute_difference_as_percent_of_the_mean_size": 26.2, "mean_absolute_difference_in_changes_between_members_as_percent_of_their_mean_size": 2.2}}}, {"quantity": "the crystal's ionisation energy through the film's faces, as their mean, in eV", "methods_and_checks": ["Single points, in VASP unless another code is named, on r²SCAN+rVV10 structures that the learned potential PET-MAD searched, at 0 K with static nuclei. One-shot HSE06 is HSE06's energy and levels on r²SCAN+rVV10's orbitals, without self-consistency. The crystals' ionisation energies in HSE06, one-shot or self-consistent, against 9 from photoemission on oxides and GaN: 7% off on average (our mark is 10%), and 3 are too large in size; the changes between them are 71% off (mark 50%), and 24 of 27 go the right way. This missed our marks. A search with twice the effort, from another seed, found a lower form, by over 0.02 J/m², in 3 of 34 films with an ending or moved ions that keep their phase. The largest gain was 0.09 J/m², or 8% of their mean surface energy. The records give the forms so found, but a film with no such start may have missed as much. One-shot gaps are wider than self-consistent ones by 10% in TiO2, 32% in CeO2, and within 5% of them in our other compounds that had both."], "members": [{"member": "n = 1", "note": "The bare film that its change counts from is only metastable, 0.03 J/m² over one that has left the phase, in r²SCAN+rVV10.", "r²SCAN+rVV10": 8.42, "one-shot HSE06": 9.12}, {"member": "n = 2", "note": "The bare film that its change counts from is only metastable, 0.03 J/m² over one that has left the phase, in r²SCAN+rVV10.", "r²SCAN+rVV10": 9.17, "one-shot HSE06": 9.87}, {"member": "n = 4", "note": "A film that we count as having left this phase is 0.09 J/m² lower in r²SCAN+rVV10. The lowest form with which it passes our marks differs from those of the like films of HfO2 and ZrO2. The bare film that its change counts from is only metastable, 0.03 J/m² over one that has left the phase, in r²SCAN+rVV10.", "r²SCAN+rVV10": 9.38, "one-shot HSE06": 10.08}], "agreement": {"margin": 0.05, "one-shot HSE06 against r²SCAN+rVV10": {"on_each_member's_sign": {"agree": 3, "disagree": 0}, "on_each_pair's_order": {"agree": 3, "disagree": 0}, "mean_difference": 0.7, "mean_absolute_difference_as_percent_of_the_mean_size": 7.8, "mean_absolute_difference_in_changes_between_members_as_percent_of_their_mean_size": 0.0}}}, {"quantity": "the energy of the change from the bare film, against free HF and H2O at 0 K, in eV for each (O replaced by 2 F)", "methods_and_checks": ["Single points, in VASP unless another code is named, on r²SCAN+rVV10 structures that the learned potential PET-MAD searched, at 0 K with static nuclei. One-shot HSE06 is HSE06's energy and levels on r²SCAN+rVV10's orbitals, without self-consistency. It hasn't been checked against measurements. A search with twice the effort, from another seed, found a lower form, by over 0.02 J/m², in 3 of 34 films with an ending or moved ions that keep their phase. The largest gain was 0.09 J/m², or 8% of their mean surface energy. The records give the forms so found, but a film with no such start may have missed as much."], "members": [{"member": "n = 1", "note": "The bare film that its change counts from is only metastable, 0.03 J/m² over one that has left the phase, in r²SCAN+rVV10.", "r²SCAN+rVV10": -2.627, "r²SCAN": -2.604, "PBEsol": -2.376, "LDA": -2.584, "one-shot HSE06": -2.471}, {"member": "n = 2", "note": "The bare film that its change counts from is only metastable, 0.03 J/m² over one that has left the phase, in r²SCAN+rVV10.", "r²SCAN+rVV10": -2.281, "r²SCAN": -2.259, "PBEsol": -2.019, "LDA": -2.204, "one-shot HSE06": -2.094}, {"member": "n = 4", "note": "A film that we count as having left this phase is 0.09 J/m² lower in r²SCAN+rVV10. The lowest form with which it passes our marks differs from those of the like films of HfO2 and ZrO2. The bare film that its change counts from is only metastable, 0.03 J/m² over one that has left the phase, in r²SCAN+rVV10.", "r²SCAN+rVV10": -1.829, "r²SCAN": -1.773, "PBEsol": -1.534, "LDA": -1.815, "one-shot HSE06": -1.548}], "agreement": {"margin": 0.03, "all methods": {"on_each_member's_sign": {"agree": 3, "disagree": 0}, "on_each_pair's_order": {"agree": 3, "disagree": 0}}, "r²SCAN against r²SCAN+rVV10": {"on_each_member's_sign": {"agree": 3, "disagree": 0}, "on_each_pair's_order": {"agree": 3, "disagree": 0}, "mean_difference": 0.0337, "mean_absolute_difference_as_percent_of_the_mean_size": 1.5, "mean_absolute_difference_in_changes_between_members_as_percent_of_their_mean_size": 4.3}, "PBEsol against r²SCAN+rVV10": {"on_each_member's_sign": {"agree": 3, "disagree": 0}, "on_each_pair's_order": {"agree": 3, "disagree": 0}, "mean_difference": 0.269, "mean_absolute_difference_as_percent_of_the_mean_size": 12.0, "mean_absolute_difference_in_changes_between_members_as_percent_of_their_mean_size": 5.5}, "LDA against r²SCAN+rVV10": {"on_each_member's_sign": {"agree": 3, "disagree": 0}, "on_each_pair's_order": {"agree": 3, "disagree": 0}, "mean_difference": 0.0447, "mean_absolute_difference_as_percent_of_the_mean_size": 2.0, "mean_absolute_difference_in_changes_between_members_as_percent_of_their_mean_size": 7.9}, "one-shot HSE06 against r²SCAN+rVV10": {"on_each_member's_sign": {"agree": 3, "disagree": 0}, "on_each_pair's_order": {"agree": 3, "disagree": 0}, "mean_difference": 0.208, "mean_absolute_difference_as_percent_of_the_mean_size": 9.3, "mean_absolute_difference_in_changes_between_members_as_percent_of_their_mean_size": 15.7}}}, {"quantity": "the mean surface stress, in N/m", "methods_and_checks": ["Single points, in VASP unless another code is named, on r²SCAN+rVV10 structures that the learned potential PET-MAD searched, at 0 K with static nuclei. One-shot HSE06 is HSE06's energy and levels on r²SCAN+rVV10's orbitals, without self-consistency. It hasn't been checked against measurements. A search with twice the effort, from another seed, found a lower form, by over 0.02 J/m², in 3 of 34 films with an ending or moved ions that keep their phase. The largest gain was 0.09 J/m², or 8% of their mean surface energy. The records give the forms so found, but a film with no such start may have missed as much."], "members": [{"member": "n = 1", "note": "The bare film that its change counts from is only metastable, 0.03 J/m² over one that has left the phase, in r²SCAN+rVV10.", "r²SCAN+rVV10": 3.09}, {"member": "n = 2", "note": "The bare film that its change counts from is only metastable, 0.03 J/m² over one that has left the phase, in r²SCAN+rVV10.", "r²SCAN+rVV10": 2.48}, {"member": "n = 4", "note": "A film that we count as having left this phase is 0.09 J/m² lower in r²SCAN+rVV10. The lowest form with which it passes our marks differs from those of the like films of HfO2 and ZrO2. The bare film that its change counts from is only metastable, 0.03 J/m² over one that has left the phase, in r²SCAN+rVV10.", "r²SCAN+rVV10": -0.13}]}]}